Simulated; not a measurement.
{"step": "SiHCl3* → SiCl3* + H*", "covered_by": "CH3O*, 12 in the cell, or 7.9 a nm²", "face": "TaSi₂(10-12)", "about": "Part of a network of reactions for the thermal atomic layer deposition of TaSi2 on itself. The slab was cut from the crystal at rev-vdW-DF2's lattice (a = 4.800, c = 6.586 Å), and is 7.6 Å thick, with its lowest 52% of atoms held and Si outermost. In rev-vdW-DF2 it had the lowest surface energy of 24 endings of 6 low-index faces that aren't polar, each in its smallest cell, at chemical potentials midway between those of the film's equilibria with its two neighbouring solids. In rev-vdW-DF2's tests of this slab with Cl, CO and an adatom, a finer k-mesh than the energies' moved an energy of adsorption by up to 0.009 eV (0.6%), a wider cell (where the site was the same) by 0.01 eV (0.7%), and more held layers by 0.06 eV (3.8%), where the percentages are of those energies' mean size.", "method": "Plane-wave PAW DFT in our DFT code. rev-vdW-DF2 made the structures and vibrations, from starts that learned potentials proposed, and r²SCAN+rVV10, optB88-vdW and RPBE are single points on those structures. optB88-vdW is close kin to rev-vdW-DF2, so their agreement shows little. RPBE has no dispersion, so it binds large fragments too weakly, to the slab and to each other. A star marks what is adsorbed. Energies are electronic, with no zero-point energy unless they say so. PET-MAD ran with D3 dispersion. The slab is Ta27Si60, with its lowest 45 atoms held, in a cell of 1.53 nm² by 25 Å, with a dipole correction. Its k-mesh is 2×2 shifted for structures and 3×3 shifted for energies, which are extrapolated from a Gaussian smearing of 0.2 eV. Each energy had a search for lower electronic states. rev-vdW-DF2's also tested for a magnet, and the other methods have spin only where it found one. In a bond or a structure the slab's atoms are marked (s) and the layer's (l), and z is from the slab's highest atom under the layer alone. Atoms count as bonded within 1.22 times the sum of their covalent radii plus 0.1 Å, and hollows of different stacking aren't told apart. Wavenumbers are with the slab held still, so by the reduced mass the stretch of a bond to one of its atoms is too low, by up to about half where that atom is much the lighter. The layer is held still too, so the stretch of a heavy atom's bond to one of its light atoms can be several times too low. The layer's copies are spectators, and whatever the equation names is added to them. Every structure has that same count, which stay whole on the slab but are arranged anew, and its energy is taken against the layer alone, as its own search arranged it, which needn't be the lowest way. What is added can squeeze the spectators into the rest of a small cell, which can cost more than on a wide face at this coverage. Only a metal atom that is added, bare or in a complex, may bond to spectators, and not if one of its ligands is their like. Any other bond to one counts as another species, and so as another step. Whether such a layer would form, or last at a process's temperature, isn't tested here. Each reactant and product is at its lowest found, in a cell of its own with the whole layer. But SiHCl3* was sought by landing the free molecule, so a lower form may lie behind a barrier. A path may pass through such a form, and the values still count from the given one.", "the_layer_alone_in_rev-vdW-DF2": {"copies_by_their_bonds": {"O to 1 Si and 1 Ta": 7, "O to 1 Si": 5}, "it_rebuilds_the_face": "It moves atoms of the slab by up to about 1.5 Å."}, "search": "The learned potential PET-MAD began 18 scans and 40 guesses with the bonds half made, tried tops in 64 further arrangements of the spectators, and refined the lowest. DFT tried 2 of its lowest paths, and a lower one may exist. Moves between sites, of the spectators too, are taken to be faster than the step.", "known_errors": ["Against 15 barriers of small molecules on Ru, Rh, Ir and NiAl, derived from measurements (three are those of functionals that match molecular beams, one of them RPBE), the mean absolute error was 0.41 eV (46% of the mean size) in rev-vdW-DF2, 0.50 (55%) in r²SCAN+rVV10, 0.35 (39%) in optB88-vdW and 0.16 (18%) in RPBE. On average rev-vdW-DF2 put the 7 from the gas 0.56 eV (77%) too low, the 5 splittings on the surface 0.29 eV (31%) too low and the 3 recombinations 0.28 eV (22%) too high. In rev-vdW-DF2, 29 differences between them of over 0.2 eV (0.87 on average) were 58% off, and 86% had the right sign. So rev-vdW-DF2 missed our pass mark (0.2 eV and 25%, with differences under 50% off and 85% right in sign). RPBE met it. Trends between faces are barely tested. No measured case had a halogen, a precursor or a large ligand, or was on Mo or a silicide.", "That check is of clean faces. Among spectators only two values were checked, water's binding among O on Ru and CO's barrier to burning among O on Rh (with 0.44 of a layer, against the measured 0.5), and the mean absolute error was 0.18 eV (20% of the mean size) in rev-vdW-DF2, 0.33 (37%) in r²SCAN+rVV10, 0.18 (21%) in optB88-vdW and 0.27 (30%) in RPBE. These are too few for a pass.", "A lower arrangement may exist. A fragment that is no step's reactant has seldom had such a start.", "Of 161 random states and tops on covered faces, a search twice as long from another seed found one lower by over 0.1 eV for 29 (18%), by 1.12 eV at most, and only a higher one for 25. It found one for 1 of the 2 that had none.", "In 14 random cases with no spin in the narrower cells, VASP's r²SCAN+rVV10 gave the saddles' heights over their two ends within 0.008 eV of this program's on average (1.0% of their mean size), and 0.04 eV at worst."], "outcome": "The top is a saddle that was converged on DFT's forces, with a negative curvature along its mode. DFT relaxations from its two sides gave the structures before and after it. Those could stop at 0.05 eV/Å, so either may be a shelf and no true minimum.", "top_above_the_reactants_eV": {"covered": {"rev-vdW-DF2": 0.58, "r²SCAN+rVV10": 0.68, "optB88-vdW": 0.56, "RPBE": 1.03, "range": "0.47 eV, 66% of their mean size (0.12 eV without RPBE)"}}, "top_above_the_free_molecule_eV": {"covered": {"r²SCAN+rVV10": 0.18, "optB88-vdW": -0.09, "RPBE": 1.26, "signs": "differ"}}, "rates": {"about": "By transition-state theory, at kT/h over the highest in free energy of the top and the two sides, with no tunnelling, diffusion or count of equivalent paths. Where two fragments meet, a constant is per site, and is to be multiplied by both coverages. The adsorbate's atoms vibrate harmonically on a rigid slab, with imaginary modes and those under 50 cm⁻¹ raised to that, which understates the entropy of what is loosely bound. They leave out the layer's own vibrations and the entropy of its arrangements. The products apart have no energy here, so no rise to them is counted.", "°C": [200, 300, 400], "forward": {"rev-vdW-DF2_zero_point_change_to_the_top_eV": -0.15, "rev-vdW-DF2_prefactor_over_the_top_at_300_°C_per_s": "4.5e+12", "log10_rate_constant_per_s": {"rev-vdW-DF2": [7.9, 8.8, 9.5], "r²SCAN+rVV10": [6.9, 8.0, 8.7], "optB88-vdW": [8.1, 9.0, 9.6], "RPBE": [3.2, 4.9, 6.1], "range": [4.9, 4.1, 3.5], "range_without_RPBE": [1.2, 1.0, 0.9]}}, "from_the_gas": {"about": "Of an ideal gas that is trapped at every collision, and then either leaves or takes this step, on 15 sites a nm². It assumes a free way to where the path begins, which may be a ready hole in the layer, so the real chance may be orders of magnitude lower.", "collisions_per_site_and_s_at_10_Pa": [6900.0, 6300.0, 5800.0], "log10_chance_per_collision_if_the_way_in_is_free": {"rev-vdW-DF2": [-3.6, -3.4, -3.2], "r²SCAN+rVV10": [-4.4, -4.0, -3.8], "optB88-vdW": [-1.5, -1.7, -1.7], "RPBE": [-15.9, -13.6, -11.9], "range": [14.4, 11.9, 10.2], "range_without_RPBE": [2.9, 2.3, 2.1]}}}, "in_rev-vdW-DF2": {"apart": {"SiHCl3*": "it lies clear of the slab", "H*": "H to 1 Si and 1 Ta"}, "along_the_path": {"before": {"eV_against_the_top_on_the_structures_mesh": -0.56, "parting_Si2–H3_Å": 1.48, "bonded": "it lies clear of the slab"}, "top": {"eV_against_the_top_on_the_structures_mesh": 0.0, "parting_Si2–H3_Å": 1.95, "bonded": "H to 1 Si"}, "after": {"eV_against_the_top_on_the_structures_mesh": -0.2, "parting_Si2–H3_Å": 2.8, "bonded": "H to 1 Si"}}, "at_the_top": {"bonds_to_the_slab_Å": {"H3–Si(s)": [1.82]}, "own_bonds_Å": {"Cl1–Si2": 2.15, "Si2–Cl4": 2.13, "Si2–Cl5": 2.14}, "bader_charge_e": -0.58, "bader_charges_e": {"Cl1": -0.73, "Si2": 1.84, "H3": -0.22, "Cl4": -0.74, "Cl5": -0.73}, "work_function_eV": {"the_layer_alone": 2.84, "with_it": 4.02}, "wavenumbers_cm-1": "724i 34 39 53 68 89 108 156 162 227 431 441 451 749 808", "to_the_nearest_spectators_Å": ["Si2–H(l) 2.64", "Si2–H(l) 3.06", "Cl1–C(l) 3.19"], "structure_Å": "Cl1 0.00 0.00 3.56; Si2 1.87 0.44 2.59; H3 2.05 0.28 0.65; Cl4 3.11 -1.11 3.37; Cl5 2.56 2.09 3.76; Si(s) 2.42 0.23 -1.14; H(l) 3.77 1.64 1.20; H(l) 0.75 -2.32 1.88; C(l) -0.97 0.04 0.52"}}, "notes": ["On the clean face's lowest proposed path DFT found no saddle, as it only falls towards the products, so there is no top to compare.", "In RPBE the reactant lies above the free molecule at this structure, so barriers and rates from that state mean little there."], "doubts": ["Some of these results are doubtful; see the notes after them."], "notes_on_the_results": {"doubts": ["SiHCl3*, with the layer, moves an atom of the slab by about 1.95 Å, so it doesn't simply lie on the face as that was cut.", "In rev-vdW-DF2 1 of 6 starts of SiHCl3* didn't stay as they were. The lowest of those moved an atom of the surface by 2.1 Å, 0.49 eV above the given state.", "H*, with the layer, moves an atom of the slab by about 1.41 Å, so it doesn't simply lie on the face as that was cut.", "The top, with the layer, moves an atom of the slab by about 1.95 Å, so it doesn't simply lie on the face as that was cut.", "The top is taken against the reactant's rearranged layer too.", "Past the top one product has yet to bond to the surface. DFT didn't follow the rest of the way, so the barrier may be too low."]}, "run_times": ["a search for a fragment's layers with the learned potential PET-MAD (197 atoms): 11,168 s on 16 vCPUs (AMD EPYC).", "anneals by molecular dynamics, and relaxations with a learned potential, and not DFT (147 atoms): 72 s on one shared H100.", "relaxations with a learned potential, and not DFT (147 atoms): 4 s on one shared H100.", "rev-vdW-DF2 relaxation of a slab in our DFT code, 5 runs (147 atoms): 308 to 552 s each on 16 vCPUs (AMD EPYC, Intel Xeon).", "rev-vdW-DF2 single point on a slab in our DFT code, with a search for lower electronic states, 5 runs (147 to 152 atoms): 45 to 1,017 s each on 16 vCPUs (AMD EPYC, Intel Xeon).", "a search for a fragment's poses with the learned potential PET-MAD (92 atoms): 491 s on 16 vCPUs (AMD EPYC).", "a search for a step's saddles with the learned potential PET-MAD, 2 runs (92 to 152 atoms): 1,798 to 3,472 s each on 16 vCPUs (AMD EPYC, Intel Xeon).", "a search for a fragment's poses among spectators with the learned potential PET-MAD (152 atoms): 1,493 s on 16 vCPUs (AMD EPYC).", "rev-vdW-DF2 search for a saddle and its ends in our DFT code, with the learned potential PET-MAD choosing the steps (152 atoms): 1,351 s on 16 vCPUs (AMD EPYC).", "r²SCAN+rVV10 single point on a slab in our DFT code, with a search for lower electronic states, 3 runs (147 to 152 atoms): 237 to 869 s each on 16 vCPUs (AMD EPYC, Intel Xeon).", "optB88-vdW single point on a slab in our DFT code, with a search for lower electronic states, 3 runs (147 to 152 atoms): 94 to 166 s each on 16 vCPUs (AMD EPYC, Intel Xeon).", "RPBE single point on a slab in our DFT code, with a search for lower electronic states, 3 runs (147 to 152 atoms): 90 to 214 s each on 16 vCPUs (AMD EPYC, Intel Xeon).", "rev-vdW-DF2 force constants of an adsorbate by finite differences in our DFT code (152 atoms): 1,158 s on 16 vCPUs (Intel Xeon)."]}